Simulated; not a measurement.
{"formula": "SnGeTe2", "space_group": "R3m", "property": "point defect", "of": {"defect": "Sn vacancy"}, "method": {"name": "HSE06 supercell at one k-point, with the atoms held where r²SCAN+rVV10 left them after a search in PBEsol, and corrected for its size", "program": "VASP 6.6.1, with our DFT code for the band gap and the permittivities, and pydefect 0.10.1 for the correction", "known_error": "This sort of defect wasn't checked systematically, but donors' levels deeper than 0.1 eV were 0.3 eV from measured ones on average, and anion vacancies' 0.5 eV."}, "notes": ["Charges from +2 to −2 were calculated, in a supercell of 48 atoms whose images lie 12.0 Å apart. There, at one mean-value k-point, away from Γ, VASP relaxed eleven defect structures with PBEsol, and then, with r²SCAN+rVV10, the best at each charge that the defect held. A relaxation stops, often at its first step in the second functional, once it is predicted to gain under 4 meV more in the first or 8 meV in the second, and that gain is counted. One that runs out of steps may have up to 50 meV left. The size correction (after Kumagai and Oba) uses a static permittivity of 23 to 30 by axis.", "At a charge of 0 or above, the vacancy's holes can bond the anions around it in many ways. So further starting structures brought those anions together, or moved one towards the empty site. The most promising new structures, if any, were also relaxed in r²SCAN+rVV10, and count where it finds them clearly lower. A still lower one isn't ruled out.", "A shallow level's depth isn't the hybrid's own, since the model takes its mass and permittivity from the study in r²SCAN.", "The remaining notes are on the crystal's structure and ground state.", "With spin–orbit coupling a gap in r²SCAN+rVV10 is usually too narrow, so it needn't be nearer the real one than the gap without."], "caution": "Some of these results are doubtful; see the notes after them.", "values": {"host_band_gap_eV": 0.28, "stable_charges": [0, -1, -2], "transition_levels": [{"charges": "0/-1", "above_valence_band_eV": 0.0, "below_conduction_band_eV": 0.28, "kind": "shallow acceptor"}, {"charges": "-1/-2", "above_valence_band_eV": 0.03, "below_conduction_band_eV": 0.25, "kind": "shallow acceptor"}]}, "structure": {"cell": {"a": 4.184, "c": 24.708}, "sites": [["Sn", "3a", 0, 0, 0], ["Ge", "3a", 0, 0, 0.1752], ["Te", "3a", 0, 0, 0.5974], ["Te", "3a", 0, 0, 0.7841]], "relaxed_in": "r²SCAN+rVV10", "starting_structure": "a calculated one from the Alexandria database"}, "ground_state": {"method": "r²SCAN+rVV10", "program": "our DFT code", "energy_above_hull_meV_per_atom": 63, "magnetic_order": "none"}, "notes_on_the_results": {"notes": ["VASP then ran HSE06 on two of the defect's structures and on the perfect cell, with the atoms held. Those are the states that were stable in r²SCAN or might become so, and the hybrid hasn't tested any other charge. The valence-band top is the perfect cell's highest level, moved by r²SCAN's step from its k-point to the true top, and the gap of 0.3 eV is HSE06's by our DFT code. Spin–orbit coupling is left out, and may narrow that gap by up to a few tenths of an eV.", "As the Fermi level rises through the gap, the defect's charge goes from 0 to −1, then −2. (0/−1) is shallow: no deeper state of its hole was found, and a hydrogen-like model with a calculated band mass of 0.4 free-electron masses binds it by under 0.01 eV. (−1/−2) is shallow: no deeper state of its hole was found, and a hydrogen-like model with a calculated band mass of 0.4 free-electron masses binds it by roughly 0.029 eV. No positive state was found to be stable in the gap.", "Counting from the valence-band top, the study from r²SCAN+rVV10's energies, in the same gap, has (0/−1) shallow, under 0.01 eV from the valence-band top by a hydrogen-like model; (−1/−2) shallow, about 0.029 eV from the valence-band top by a hydrogen-like model.", "At a charge of −2, its 3 nearest Te (at first 2.96 Å away) move about 0.05 Å inwards.", "In HSE06 some of the charge is in a band at a charge of −1, so that state is left out.", "These further numbers aren't settled. A state at a charge of −1 isn't counted, since some of the charge is in a band. If it is counted, then by HSE06's own states, at −1 and −2, (−1/−2) lies 0.01 eV above the valence-band top. The energy of so spread a hole depends on the cell. At its one k-point, the perfect crystal's highest filled level lies 0.26 eV below the valence-band top, and the hole gains up to 0.09 eV by exchange with itself.", "The remaining notes are on the crystal's structure and ground state.", "Another structure of this formula, one from Alexandria in space group R-3m, lies 27 meV per atom below the crystal.", "In r²SCAN+rVV10, a gap as narrow as this crystal's is often half the real one, or less."]}, "run_times": {"this_property": ["Our DFT code, r²SCAN single point, 2 runs (4 atoms): 3 s (100 k-points) and 6 s (392 k-points) on 4 vCPUs (AMD EPYC).", "Our DFT code, r²SCAN single point with band energies, 6 runs (4 atoms): from 4 s (242 k-points, bands at 9 k-points) to 9 s (242 k-points, bands at 151 k-points) on 4 vCPUs (AMD EPYC), summing to 40 s.", "Our DFT code, HSE06 single point with band energies (4 atoms, 196 k-points, bands at 7 k-points): 1.7 min on 16 vCPUs (AMD EPYC).", "Our DFT code, r²SCAN DFPT Γ-point phonons, permittivity and Born charges with their ground state (4 atoms, 242 k-points, 1,024-point k-mesh for the density and further k-points of its own for the field's response): 35 s on 16 vCPUs (AMD EPYC).", "pydefect, finite-size charge corrections, 8 runs: 2 to 3 s each on 4 vCPUs, summing to 20 s.", "Its runs, timed or not, include those on the perfect crystal, and the semilocal search for the defect's structures."]}}